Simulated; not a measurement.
{"material": "Si₀.₇₈₁₂₅Ge₀.₂₁₈₇₅/Si₀.₃₇₅Ge₀.₆₂₅ on Si(110)", "family": "junctions of silicon, germanium and tin", "design": {"substrate": "Si", "face": "110", "first": "Si0.78125Ge0.21875", "second": "Si0.375Ge0.625"}, "junction": "Si₀.₇₈₁₂₅Ge₀.₂₁₈₇₅/Si₀.₃₇₅Ge₀.₆₂₅ on Si(110)", "substrate": "Si", "face": "110", "method": "VASP. Each layer is strained to the substrate's lattice and relaxed in r²SCAN+rVV10. Its band edges are HSE06's, plus the shift that spin–orbit coupling gives the valence edge in r²SCAN. A superlattice of the two, relaxed in r²SCAN, lines them up. An alloy's conduction edge is the centre of its lowest unfolded valley. Its valence edge comes from the centre of its cell's three top levels, split again by the standard three-band formula, with its parents' calculated splitting under this strain and the cell's own strength of spin–orbit coupling.", "check_against_measurements": {"summary": "Against 19 measured junctions on (001), the barrier for holes missed by 0.10 eV on average, which passed narrowly. Most were measured by only one laboratory each, 17 have pure silicon as one side, and only three differ in tin, by up to 10%. The four barriers for electrons all join silicon to alloys with at most 35% germanium, so those in germanium-rich or tin alloys are unchecked, as are junctions of germanium with its tin alloys, the (110) face and the gaps.", "properties": {"barrier for holes": {"bar": "met", "least_change_taken_as_resolved": "0.2 eV"}, "barrier for electrons": {"bar": "missed, with only four measured junctions against the six needed, though those were 0.05 eV off on average", "least_change_taken_as_resolved": "0.2 eV"}}}, "limits": "The atoms are at rest and the interfaces abrupt. Each layer is taken as coherent and uniform, whether or not it could be grown so. This method's gaps are mostly too small, by up to about 0.3 eV in cubic III–V compounds, 0.5 in cubic II–VI ones and 0.9 in ZnO, so it can close a narrow gap that is really open. Against the centre of the top levels in cells of 256 atoms, in r²SCAN without spin–orbit coupling, an alloy's valence edge was mostly within 0.04 eV, but up to 0.12 too low in alloys of very unlike anions, whose highest, partly localised level lay up to 0.18 above it. The small cell also mixes the valleys, so the conduction edge can lie 0.3 eV above the cell's lowest level, and is then uncertain by about 0.1.", "definition": "A barrier is the step in energy that a carrier meets in passing from the first layer into the second, as the mean of the superlattice's two interfaces. For electrons it is the second layer's conduction edge less the first's, and for holes the first layer's valence edge less the second's.", "barriers_eV": {"HSE06": {"electrons": 0.074, "holes": -0.414}, "HSE06 with spin–orbit coupling": {"electrons": 0.074, "holes": -0.437}}, "alignment_as_calculated": "of type II, with electrons in the first layer and holes in the second, whose edges lie 0.50 eV apart, though its smaller barrier is near enough to zero for the method's error to change the type", "first_layer": {"material": "Si0.78125Ge0.21875", "cell": "one special quasirandom structure of 32 atoms", "unstrained_a_by_Vegards_law_A": 5.48, "mean_strain_in_plane_percent": -0.88, "strain_along_growth_axis_percent": 0.25, "mean_tensile_stress_in_plane_GPa": -1.7, "mean_bond_lengths_A": {"Ge–Ge": 2.42, "Si–Ge": 2.379, "Si–Si": 2.347}, "band_gap_eV": {"HSE06": 0.965, "HSE06 with spin–orbit coupling": 0.938}, "HSE06_valleys_above_conduction_edge_eV": {"Δ": [0.07, 0.07, 0.0], "X": [0.17, 0.18, 0.06], "L": [0.99, 0.99, 0.85, 0.86], "Γ": [2.09]}, "splitting_of_top_two_valence_bands_from_its_parents_under_this_strain_eV": 0.052, "small_cells_own_highest_level_above_the_valence_edge_eV": -0.008, "structure_before_relaxing": {"cell_A": [[7.682, 0.0, 0.0], [0.0, 10.864, 0.0], [0.0, 0.0, 7.791]], "symbols": ["Si", "Si", "Si", "Si", "Si", "Si", "Si", "Si", "Si", "Si", "Si", "Si", "Si", "Si", "Si", "Ge", "Si", "Si", "Ge", "Si", "Ge", "Si", "Si", "Si", "Si", "Si", "Ge", "Si", "Ge", "Ge", "Ge", "Si"], "positions_A": [[0.0, 0.0, 0.974], [0.0, 1.358, 2.922], [1.92, 2.716, 2.922], [1.92, 4.074, 0.974], [0.0, 0.0, 4.869], [0.0, 1.358, 6.817], [1.92, 2.716, 6.817], [1.92, 4.074, 4.869], [0.0, 5.432, 0.974], [0.0, 6.79, 2.922], [1.92, 8.148, 2.922], [1.92, 9.506, 0.974], [0.0, 5.432, 4.869], [0.0, 6.79, 6.817], [1.92, 8.148, 6.817], [1.92, 9.506, 4.869], [3.841, 0.0, 0.974], [3.841, 1.358, 2.922], [5.762, 2.716, 2.922], [5.762, 4.074, 0.974], [3.841, 0.0, 4.869], [3.841, 1.358, 6.817], [5.762, 2.716, 6.817], [5.762, 4.074, 4.869], [3.841, 5.432, 0.974], [3.841, 6.79, 2.922], [5.762, 8.148, 2.922], [5.762, 9.506, 0.974], [3.841, 5.432, 4.869], [3.841, 6.79, 6.817], [5.762, 8.148, 6.817], [5.762, 9.506, 4.869]]}, "structure_after_relaxing": {"cell_A": [[7.682, 0.0, 0.0], [0.0, 10.864, 0.0], [0.0, 0.0, 7.769]], "symbols": ["Si", "Si", "Si", "Si", "Si", "Si", "Si", "Si", "Si", "Si", "Si", "Si", "Si", "Si", "Si", "Ge", "Si", "Si", "Ge", "Si", "Ge", "Si", "Si", "Si", "Si", "Si", "Ge", "Si", "Ge", "Ge", "Ge", "Si"], "positions_A": [[0.009, 0.015, 0.972], [0.023, 1.339, 2.907], [1.909, 2.714, 2.908], [1.913, 4.059, 0.975], [-0.012, 0.033, 4.855], [0.0, 1.359, 6.805], [1.913, 2.72, 6.805], [1.894, 4.035, 4.854], [0.007, 5.426, 0.969], [0.019, 6.756, 2.906], [1.913, 8.129, 2.881], [1.912, 9.506, 0.971], [0.012, 5.43, 4.859], [0.025, 6.761, 6.806], [1.89, 8.151, 6.829], [1.891, 9.477, 4.855], [3.83, 0.01, 0.968], [3.817, 1.364, 2.887], [5.771, 2.721, 2.904], [5.77, 4.089, 0.951], [3.854, 0.03, 4.86], [3.839, 1.384, 6.826], [5.768, 2.726, 6.809], [5.789, 4.066, 4.876], [3.836, 5.406, 0.992], [3.822, 6.781, 2.886], [5.769, 8.154, 2.906], [5.768, 9.553, 0.975], [3.832, 5.411, 4.833], [3.818, 6.787, 6.827], [5.796, 8.176, 6.805], [5.788, 9.528, 4.851]]}}, "second_layer": {"material": "Si0.375Ge0.625", "cell": "one special quasirandom structure of 32 atoms", "unstrained_a_by_Vegards_law_A": 5.568, "mean_strain_in_plane_percent": -2.44, "strain_along_growth_axis_percent": 1.05, "mean_tensile_stress_in_plane_GPa": -4.8, "mean_bond_lengths_A": {"Ge–Ge": 2.409, "Si–Ge": 2.371, "Si–Si": 2.337}, "band_gap_eV": {"HSE06": 0.626, "HSE06 with spin–orbit coupling": 0.575}, "HSE06_valleys_above_conduction_edge_eV": {"Δ": [0.3, 0.29, 0.0], "X": [0.41, 0.4, 0.01], "L": [0.9, 0.89, 0.45, 0.46], "Γ": [1.55]}, "splitting_of_top_two_valence_bands_from_its_parents_under_this_strain_eV": 0.117, "small_cells_own_highest_level_above_the_valence_edge_eV": -0.002, "structure_before_relaxing": {"cell_A": [[7.682, 0.0, 0.0], [0.0, 10.864, 0.0], [0.0, 0.0, 7.992]], "symbols": ["Si", "Ge", "Ge", "Ge", "Si", "Si", "Si", "Ge", "Ge", "Ge", "Si", "Ge", "Ge", "Ge", "Ge", "Si", "Si", "Ge", "Si", "Ge", "Si", "Ge", "Ge", "Si", "Ge", "Ge", "Ge", "Ge", "Ge", "Si", "Ge", "Si"], "positions_A": [[0.0, 0.0, 0.999], [0.0, 1.358, 2.997], [1.92, 2.716, 2.997], [1.92, 4.074, 0.999], [0.0, 0.0, 4.995], [0.0, 1.358, 6.993], [1.92, 2.716, 6.993], [1.92, 4.074, 4.995], [0.0, 5.432, 0.999], [0.0, 6.79, 2.997], [1.92, 8.148, 2.997], [1.92, 9.506, 0.999], [0.0, 5.432, 4.995], [0.0, 6.79, 6.993], [1.92, 8.148, 6.993], [1.92, 9.506, 4.995], [3.841, 0.0, 0.999], [3.841, 1.358, 2.997], [5.762, 2.716, 2.997], [5.762, 4.074, 0.999], [3.841, 0.0, 4.995], [3.841, 1.358, 6.993], [5.762, 2.716, 6.993], [5.762, 4.074, 4.995], [3.841, 5.432, 0.999], [3.841, 6.79, 2.997], [5.762, 8.148, 2.997], [5.762, 9.506, 0.999], [3.841, 5.432, 4.995], [3.841, 6.79, 6.993], [5.762, 8.148, 6.993], [5.762, 9.506, 4.995]]}, "structure_after_relaxing": {"cell_A": [[7.682, 0.0, 0.0], [0.0, 10.864, 0.0], [0.0, 0.0, 7.957]], "symbols": ["Si", "Ge", "Ge", "Ge", "Si", "Si", "Si", "Ge", "Ge", "Ge", "Si", "Ge", "Ge", "Ge", "Ge", "Si", "Si", "Ge", "Si", "Ge", "Si", "Ge", "Ge", "Si", "Ge", "Ge", "Ge", "Ge", "Ge", "Si", "Ge", "Si"], "positions_A": [[0.002, 0.038, 0.971], [-0.029, 1.318, 2.993], [1.925, 2.708, 2.986], [1.921, 4.029, 0.959], [0.005, -0.005, 4.997], [0.022, 1.313, 6.953], [1.897, 2.677, 6.959], [1.922, 4.025, 5.008], [0.002, 5.452, 1.0], [0.026, 6.81, 2.997], [1.918, 8.205, 3.013], [1.92, 9.518, 1.017], [-0.022, 5.416, 4.969], [-0.007, 6.787, 6.951], [1.946, 8.179, 6.932], [1.92, 9.52, 4.952], [3.841, 0.022, 0.998], [3.871, 1.315, 2.994], [5.757, 2.725, 3.012], [5.759, 4.033, 1.018], [3.837, -0.021, 4.97], [3.817, 1.309, 6.953], [5.786, 2.702, 6.933], [5.758, 4.034, 4.952], [3.838, 5.47, 0.968], [3.815, 6.809, 2.995], [5.765, 8.213, 3.01], [5.763, 9.54, 0.983], [3.863, 5.435, 4.999], [3.848, 6.79, 6.95], [5.735, 8.186, 6.934], [5.763, 9.542, 4.984]]}}, "superlattice_before_relaxing": {"cell_A": [[7.682, 0.0, 0.0], [0.0, 10.864, 0.0], [0.0, 0.0, 31.452]], "symbols": ["Si", "Si", "Si", "Si", "Si", "Si", "Si", "Si", "Si", "Si", "Si", "Si", "Si", "Si", "Si", "Ge", "Si", "Si", "Ge", "Si", "Ge", "Si", "Si", "Si", "Si", "Si", "Ge", "Si", "Ge", "Ge", "Ge", "Si", "Si", "Si", "Si", "Si", "Si", "Si", "Si", "Si", "Si", "Si", "Si", "Si", "Si", "Si", "Si", "Ge", "Si", "Si", "Ge", "Si", "Ge", "Si", "Si", "Si", "Si", "Si", "Ge", "Si", "Ge", "Ge", "Ge", "Si", "Si", "Ge", "Ge", "Ge", "Si", "Si", "Si", "Ge", "Ge", "Ge", "Si", "Ge", "Ge", "Ge", "Ge", "Si", "Si", "Ge", "Si", "Ge", "Si", "Ge", "Ge", "Si", "Ge", "Ge", "Ge", "Ge", "Ge", "Si", "Ge", "Si", "Si", "Ge", "Ge", "Ge", "Si", "Si", "Si", "Ge", "Ge", "Ge", "Si", "Ge", "Ge", "Ge", "Ge", "Si", "Si", "Ge", "Si", "Ge", "Si", "Ge", "Ge", "Si", "Ge", "Ge", "Ge", "Ge", "Ge", "Si", "Ge", "Si"], "positions_A": [[0.009, 0.015, 0.972], [0.023, 1.339, 2.907], [1.909, 2.714, 2.908], [1.913, 4.059, 0.975], [7.67, 0.033, 4.855], [0.0, 1.359, 6.805], [1.913, 2.72, 6.805], [1.894, 4.035, 4.854], [0.007, 5.426, 0.969], [0.019, 6.756, 2.906], [1.913, 8.129, 2.881], [1.912, 9.506, 0.971], [0.012, 5.43, 4.859], [0.025, 6.761, 6.806], [1.89, 8.151, 6.829], [1.891, 9.477, 4.855], [3.83, 0.01, 0.968], [3.817, 1.364, 2.887], [5.771, 2.721, 2.904], [5.77, 4.089, 0.951], [3.854, 0.03, 4.86], [3.839, 1.384, 6.826], [5.768, 2.726, 6.809], [5.789, 4.066, 4.876], [3.836, 5.406, 0.992], [3.822, 6.781, 2.886], [5.769, 8.154, 2.906], [5.768, 9.553, 0.975], [3.832, 5.411, 4.833], [3.818, 6.787, 6.827], [5.796, 8.176, 6.805], [5.788, 9.528, 4.851], [0.009, 0.015, 8.741], [0.023, 1.339, 10.676], [1.909, 2.714, 10.677], [1.913, 4.059, 8.744], [7.67, 0.033, 12.624], [0.0, 1.359, 14.575], [1.913, 2.72, 14.575], [1.894, 4.035, 12.623], [0.007, 5.426, 8.738], [0.019, 6.756, 10.676], [1.913, 8.129, 10.651], [1.912, 9.506, 8.74], [0.012, 5.43, 12.628], [0.025, 6.761, 14.576], [1.89, 8.151, 14.598], [1.891, 9.477, 12.624], [3.83, 0.01, 8.737], [3.817, 1.364, 10.657], [5.771, 2.721, 10.673], [5.77, 4.089, 8.721], [3.854, 0.03, 12.629], [3.839, 1.384, 14.595], [5.768, 2.726, 14.578], [5.789, 4.066, 12.646], [3.836, 5.406, 8.761], [3.822, 6.781, 10.655], [5.769, 8.154, 10.675], [5.768, 9.553, 8.745], [3.832, 5.411, 12.603], [3.818, 6.787, 14.596], [5.796, 8.176, 14.574], [5.788, 9.528, 12.62], [0.002, 0.038, 16.51], [7.653, 1.318, 18.532], [1.925, 2.708, 18.525], [1.921, 4.029, 16.498], [0.005, 10.859, 20.536], [0.022, 1.313, 22.492], [1.897, 2.677, 22.498], [1.922, 4.025, 20.547], [0.002, 5.452, 16.538], [0.026, 6.81, 18.536], [1.918, 8.205, 18.552], [1.92, 9.518, 16.556], [7.66, 5.416, 20.508], [7.675, 6.787, 22.49], [1.946, 8.179, 22.471], [1.92, 9.52, 20.491], [3.841, 0.022, 16.537], [3.871, 1.315, 18.533], [5.757, 2.725, 18.55], [5.759, 4.033, 16.557], [3.837, 10.843, 20.509], [3.817, 1.309, 22.492], [5.786, 2.702, 22.472], [5.758, 4.034, 20.491], [3.838, 5.47, 16.507], [3.815, 6.809, 18.534], [5.765, 8.213, 18.549], [5.763, 9.54, 16.522], [3.863, 5.435, 20.538], [3.848, 6.79, 22.489], [5.735, 8.186, 22.473], [5.763, 9.542, 20.522], [0.002, 0.038, 24.466], [7.653, 1.318, 26.489], [1.925, 2.708, 26.481], [1.921, 4.029, 24.454], [0.005, 10.859, 28.492], [0.022, 1.313, 30.448], [1.897, 2.677, 30.454], [1.922, 4.025, 28.503], [0.002, 5.452, 24.495], [0.026, 6.81, 26.492], [1.918, 8.205, 26.508], [1.92, 9.518, 24.513], [7.66, 5.416, 28.464], [7.675, 6.787, 30.446], [1.946, 8.179, 30.427], [1.92, 9.52, 28.447], [3.841, 0.022, 24.494], [3.871, 1.315, 26.489], [5.757, 2.725, 26.507], [5.759, 4.033, 24.513], [3.837, 10.843, 28.465], [3.817, 1.309, 30.449], [5.786, 2.702, 30.429], [5.758, 4.034, 28.447], [3.838, 5.47, 24.463], [3.815, 6.809, 26.491], [5.765, 8.213, 26.506], [5.763, 9.54, 24.478], [3.863, 5.435, 28.495], [3.848, 6.79, 30.446], [5.735, 8.186, 30.429], [5.763, 9.542, 28.479]]}, "superlattice_after_relaxing": {"cell_A": [[7.682, 0.0, 0.0], [0.0, 10.864, 0.0], [0.0, 0.0, 31.452]], "symbols": ["Si", "Si", "Si", "Si", "Si", "Si", "Si", "Si", "Si", "Si", "Si", "Si", "Si", "Si", "Si", "Ge", "Si", "Si", "Ge", "Si", "Ge", "Si", "Si", "Si", "Si", "Si", "Ge", "Si", "Ge", "Ge", "Ge", "Si", "Si", "Si", "Si", "Si", "Si", "Si", "Si", "Si", "Si", "Si", "Si", "Si", "Si", "Si", "Si", "Ge", "Si", "Si", "Ge", "Si", "Ge", "Si", "Si", "Si", "Si", "Si", "Ge", "Si", "Ge", "Ge", "Ge", "Si", "Si", "Ge", "Ge", "Ge", "Si", "Si", "Si", "Ge", "Ge", "Ge", "Si", "Ge", "Ge", "Ge", "Ge", "Si", "Si", "Ge", "Si", "Ge", "Si", "Ge", "Ge", "Si", "Ge", "Ge", "Ge", "Ge", "Ge", "Si", "Ge", "Si", "Si", "Ge", "Ge", "Ge", "Si", "Si", "Si", "Ge", "Ge", "Ge", "Si", "Ge", "Ge", "Ge", "Ge", "Si", "Si", "Ge", "Si", "Ge", "Si", "Ge", "Ge", "Si", "Ge", "Ge", "Ge", "Ge", "Ge", "Si", "Ge", "Si"], "positions_A": [[0.01, -0.001, 0.955], [0.022, 1.339, 2.883], [1.91, 2.714, 2.898], [1.918, 4.054, 0.964], [7.668, 0.034, 4.836], [-0.0, 1.354, 6.792], [1.914, 2.712, 6.794], [1.892, 4.028, 4.846], [0.009, 5.409, 0.992], [0.021, 6.744, 2.916], [1.91, 8.117, 2.875], [1.919, 9.504, 0.98], [0.012, 5.422, 4.863], [0.026, 6.759, 6.8], [1.889, 8.15, 6.819], [1.889, 9.476, 4.843], [3.83, -0.011, 1.0], [3.817, 1.37, 2.888], [5.77, 2.723, 2.89], [5.762, 4.101, 0.943], [3.855, 0.027, 4.853], [3.84, 1.378, 6.82], [5.767, 2.72, 6.8], [5.79, 4.06, 4.869], [3.83, 5.426, 0.942], [3.82, 6.775, 2.862], [5.772, 8.14, 2.896], [5.763, 9.545, 0.974], [3.831, 5.403, 4.812], [3.817, 6.784, 6.807], [5.798, 8.174, 6.79], [5.789, 9.525, 4.835], [0.009, 0.011, 8.729], [0.024, 1.338, 10.664], [1.91, 2.711, 10.656], [1.913, 4.055, 8.726], [7.671, 0.029, 12.61], [-0.001, 1.351, 14.563], [1.912, 2.698, 14.532], [1.893, 4.028, 12.599], [0.007, 5.421, 8.725], [0.02, 6.75, 10.657], [1.913, 8.123, 10.64], [1.912, 9.503, 8.732], [0.014, 5.422, 12.603], [0.024, 6.771, 14.526], [1.886, 8.151, 14.585], [1.89, 9.475, 12.612], [3.831, 0.005, 8.73], [3.816, 1.362, 10.646], [5.771, 2.718, 10.668], [5.769, 4.085, 8.711], [3.852, 0.025, 12.616], [3.841, 1.382, 14.58], [5.769, 2.708, 14.564], [5.79, 4.065, 12.644], [3.835, 5.401, 8.742], [3.821, 6.774, 10.638], [5.769, 8.147, 10.656], [5.768, 9.549, 8.73], [3.829, 5.403, 12.588], [3.82, 6.806, 14.561], [5.801, 8.17, 14.531], [5.789, 9.532, 12.593], [0.001, 0.055, 16.527], [7.652, 1.317, 18.556], [1.923, 2.707, 18.533], [1.914, 4.033, 16.508], [0.006, 10.858, 20.555], [0.023, 1.317, 22.505], [1.896, 2.683, 22.509], [1.922, 4.03, 20.554], [-0.002, 5.469, 16.511], [0.026, 6.82, 18.523], [1.92, 8.218, 18.554], [1.913, 9.521, 16.545], [7.659, 5.423, 20.502], [7.675, 6.789, 22.495], [1.947, 8.182, 22.481], [1.921, 9.521, 20.501], [3.839, 0.044, 16.506], [3.872, 1.309, 18.53], [5.76, 2.724, 18.563], [5.769, 4.019, 16.562], [3.837, 10.847, 20.514], [3.816, 1.315, 22.497], [5.788, 2.707, 22.48], [5.758, 4.038, 20.498], [3.843, 5.449, 16.559], [3.815, 6.817, 18.559], [5.762, 8.226, 18.557], [5.768, 9.549, 16.523], [3.863, 5.442, 20.56], [3.848, 6.793, 22.51], [5.735, 8.19, 22.486], [5.762, 9.546, 20.536], [0.002, 0.043, 24.478], [7.652, 1.318, 26.502], [1.924, 2.711, 26.503], [1.921, 4.031, 24.471], [0.004, 10.864, 28.508], [0.024, 1.321, 30.46], [1.897, 2.699, 30.498], [1.922, 4.03, 28.528], [0.002, 5.457, 24.508], [0.027, 6.815, 26.512], [1.918, 8.212, 26.521], [1.92, 9.523, 24.523], [7.657, 5.425, 28.491], [7.677, 6.777, 30.498], [1.95, 8.182, 30.443], [1.921, 9.522, 28.461], [3.841, 0.028, 24.501], [3.872, 1.316, 26.501], [5.758, 2.728, 26.514], [5.759, 4.036, 24.523], [3.838, 10.849, 28.481], [3.815, 1.315, 30.466], [5.786, 2.721, 30.444], [5.759, 4.034, 28.452], [3.838, 5.474, 24.482], [3.814, 6.815, 26.508], [5.765, 8.22, 26.526], [5.764, 9.544, 24.493], [3.866, 5.442, 28.511], [3.845, 6.773, 30.48], [5.732, 8.193, 30.473], [5.762, 9.54, 28.507]]}, "run_times": ["r²SCAN+rVV10 relaxation of a strained layer in VASP, 2 runs (32 atoms): 757 to 2,989 s each on 16 vCPUs (AMD EPYC, Intel Xeon).", "r²SCAN and HSE06 levels of a strained layer in VASP, 2 runs (32 atoms): 749 to 1,769 s each on 16 vCPUs (AMD EPYC, Intel Xeon).", "r²SCAN levels of a strained layer, without and with spin–orbit coupling, in VASP, 2 runs (32 atoms): 397 to 502 s each on 16 vCPUs (AMD EPYC).", "r²SCAN relaxation of the superlattice in VASP (128 atoms): 576 s on 60 vCPUs (AMD EPYC)."]}